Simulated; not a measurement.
{"formula": "K3UI2Br6", "space_group": "C2/m", "property": "magnetic ground state among collinear orders", "method": {"name": "r²SCAN+U (U = 1 eV on uranium)", "program": "dft", "known_error": "On oxides and halides of Ce and uranium we have tested it on only two measured magnets, which are too few to give its error."}, "notes": ["The moments are spins alone, and a site's is that within a sphere whose radius is about 0.4 of its atom's shortest bond.", "A label such as Br2 counts that element's sites, in the structure's order.", "The values with spin–orbit coupling rest on a further run, with no atom moved and the spins started along c. All the others leave it out. A small change in an actinide's spin doesn't show that the coupling matters little.", "The moments on uranium are the spins alone, without the orbital moment, which opposes the spin and is usually as large or larger. The real moments on uranium, and their order, may be quite different, or they may vanish.", "The ground state's two gaps alone don't show whether spin–orbit coupling has inverted the bands.", "In our tests on UO₂, CeO₂ and CeF₃, the gap in r²SCAN+U was about 1 to 3 eV too narrow (against the measured gaps in Chen and Kaltsoyannis, J. Phys. Chem. C 126, 11426, 2022; Lukens et al., Chemical Science, 2023; and Itoh et al., Journal of Luminescence, 2009).", "With spin–orbit coupling a gap in r²SCAN+U is usually too narrow, unless the bands are inverted, so it needn't be nearer the real one than the gap without."], "caution": "Some of these results are doubtful; see the notes after them.", "structure": {"cell": {"a": 17.056, "b": 9.389, "c": 6.277, "beta": 90.21}, "sites": [["K", "2a", 0, 0, 0], ["K", "4f", 0.25, 0.25, 0.5], ["U", "2d", 0, 0.5, 0.5], ["I", "4i", 0.192, 0, 0.1337], ["Br", "4i", 0.3712, 0, 0.7477], ["Br", "8j", 0.0685, 0.2943, 0.7402]], "relaxed_in": "r²SCAN+U (U = 1 eV on uranium)", "starting_structure": "a calculated one from the Alexandria database"}, "values": {"magnetic_order": "ferromagnetic", "kind_of_order_is_decided_in_this_method": false, "net_moment_μB_per_formula_unit": 1.0, "magnetisation_T": 0.023, "site_moments_μB": {"U": 1.34, "I": -0.04, "Br2": -0.05, "Br1": -0.06}, "with_spin_orbit": {"sizes_of_spin_moments_μB": {"U": 1.22}, "net_spin_moment_μB_per_formula_unit": 0.95}, "without_it_on_the_same_k_points": {"sizes_of_spin_moments_μB": {"U": 1.34}, "net_spin_moment_μB_per_formula_unit": 1.0}, "list_of_orders": [{"order": "spins opposed in all of the U–U pairs at 6.28 Å, none at 9.39 Å and none at 9.73 Å", "energy_meV_per_magnetic_atom": 0.0}, {"order": "parallel spins", "energy_meV_per_magnetic_atom": 0}, {"order": "spins opposed in none of the U–U pairs at 6.28 Å, all at 9.39 Å and half at 9.73 Å", "energy_meV_per_magnetic_atom": 0.2}, {"order": "spins opposed in all of the U–U pairs at 6.28 Å, all at 9.39 Å and half at 9.73 Å", "energy_meV_per_magnetic_atom": 0.2}]}, "ground_state": {"method": "r²SCAN+U", "program": "dft", "energy_above_hull_meV_per_atom": 96}, "notes_on_the_results": {"notes": ["By their coarse meshes of k-points, the list's energies can be several meV off.", "The lowest orders that were compared lie within 1 meV per magnetic atom of each other, so in this method the crystal would order only below about 10 K, if at all, unless other pairs of spins couple more strongly.", "The crystal's relaxation began in space group P-1 with 12 atoms in the primitive cell, and ended within 0.03 Å of the higher symmetry of space group C2/m.", "The magnetic order is undecided, since the lowest states are too close to rank with confidence. One of them has opposed spins and no net moment, and the values are for another.", "This is the lowest state found from seven collinear starts. The list's distances and energies, per U, are from rougher runs with fewer k-points, on the structure relaxed from parallel spins. With the two compared states relaxed and with the full k-points, the best other state lies within 0.1 meV per U of it. The list leaves out further states, from +0.3 up.", "The electrons with a U may settle in several states, and this is the lowest that a search found in this cell."]}}